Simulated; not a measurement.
{"material": "amorphous SiO₂/largely crystalline HfO₂ with an oxide layer of 50% Ho and 50% W", "family": "dipole layers between amorphous silica and largely crystalline hafnia", "design": {"dopant": "W", "codopant": "Ho", "share": 50}, "added_cations_1e14_per_cm2": {"Ho": 3.63, "W": 3.63}, "method": "Learned potentials made this structure. NEP89 quenched the two films, and PET-MAD relaxed them, and then, with every mass set to 25 u, melted the middle of the stack at 5000 K, held it at 3200 K for 4.5 ps, cooled it to 1400 K in 9 ps and then to 100 K, and relaxed it. r²SCAN in our DFT code at 500 eV (PAW, Γ point, dipole correction) then relaxed it for up to 12 steps, towards 0.12 eV/Å. Atoms tagged 0 stayed where the potentials put them, and those tagged 2 moved as one body. The undoped stacks' and crystalline oxides' values were calculated beforehand in our DFT code, with the same PAW files. A threshold shift is the vacuum step of a blank, which is the same stack with a layer of HfO₂, less this stack's. The learned potential is poor for open 4f shells, so it melted Y in place of Ho, and only the DFT relaxation tells the two apart. There Ho is trivalent, with its 4f electrons held in the core, so their levels are left out of the gap.", "check_against_measurements": "This method missed its check: for six elements, differences between mean shifts were 0.32 V off, where 0.25 was allowed and predicting no change gives 0.44. That supports a large change's direction, and not its size. The other quantities are unchecked. No measured shift was compared for Ho. No measured shift was compared for W.", "limits": "There is no silicon channel, gate metal or fixed charge, and the layer was put at the interface by hand. The potentials have no explicit long-range electrostatics. PET-MAD's energies favour large dipoles more than r²SCAN's do, so it probably exaggerates differences between layers. The slab's free faces can set its gap. The melt's height is fixed by an assumed volume for each oxide, which the added thickness mostly repeats.", "note": "This is one small glass. Its step scatters from glass to glass by 0.6 to 1.2 V, depending on the layer, so only the mean of many is a prediction. A state's shares are as our DFT code divides it among the atoms, and another division would give other shares.", "caution": "Some of these results are doubtful; see the notes after them.", "zero_of_the_shifts": "The blank only adds HfO₂ to HfO₂, which should shift nothing, yet its vacuum step lies 0.26 ± 0.05 V from that of the stack with no layer, for an unknown cause. So the zero of these shifts is unsure by about that much, and those from the blank were mostly more negative than the measured ones. This layer's mean shift is negative from the blank and positive from the stack with no layer, so the calculation doesn't show which way it moves a threshold.", "threshold_shift_of_all_cells_V": {"mean": -0.226, "standard_error": 0.082, "cells": 126, "mean_from_the_stack_with_no_layer": 0.037}, "r2SCAN": {"vacuum_step_hafnia_less_silica_eV": -1.008, "slab_gap_eV": 3.748, "highest_filled_state_shares": {"O": 0.95, "Si": 0.0, "Hf": 0.04, "Ho": 0.0, "W": 0.0}, "lowest_empty_state_shares": {"O": 0.4, "Si": 0.01, "Hf": 0.08, "Ho": 0.02, "W": 0.49}, "threshold_shift_V": -0.581, "largest_force_left_eV_per_angstrom": 0.119, "dopants": {"Ho": {"effective_coordination_number": 5.35, "oxygen_bond_angstrom": 2.253, "share_of_its_oxygens_on_Si": 0.24, "share_of_its_oxygens_on_Hf": 0.43}, "W": {"effective_coordination_number": 3.96, "oxygen_bond_angstrom": 1.787, "share_of_its_oxygens_on_Si": 0.12, "share_of_its_oxygens_on_Hf": 0.38}}, "Si_O_Si_bridges": 45, "oxygens_on_one_Si": 6, "O_O_bonds": 0}, "structure_from_the_learned_potentials": {"cell_angstrom": [10.5, 10.5, 30.0], "elements": "O Si O O Si O O O O O O O Si Si O O Si Si O O Si O O O O O O Si Si O Si Si O Si Si Si O Si O O O Si Si O O O O O Si Si O O Si Si O O O O O O Si O O O O Si O O O O Si O O O O Hf O O Hf O O O O O O O Hf O O O O O O Hf O O O O Hf O O O Hf Hf O O Hf Hf O O O O O O O O Hf O Hf O Hf Hf O Hf O Hf O Hf O Hf Hf O Hf O O Hf O Hf Hf O O Hf O Hf O O Ho O W O O O Ho W O Ho O O O W O O O W O O O O Ho O", "tags": "11101010001001110000010010011111101100010101111100010010000101001011001012222211221111222121212211221211112221111112122212222121211121212221121111111111111111111111111111", "positions_angstrom": [[2.074, 7.752, 10.143], [9.926, 6.866, 12.548], [1.308, 3.617, 11.982], [10.174, 3.996, 5.231], [4.65, 2.105, 11.222], [6.128, 1.006, 5.709], [5.622, 1.348, 10.19], [4.032, 7.667, 8.333], [0.287, 7.834, 7.547], [8.171, 8.088, 7.897], [4.0, 6.752, 14.744], [9.475, 1.37, 5.623], [5.433, 10.312, 6.604], [3.008, 3.942, 9.432], [9.926, 8.749, 9.895], [10.322, 1.83, 10.671], [9.619, 8.668, 8.297], [2.504, 10.096, 6.865], [2.319, 4.42, 5.61], [2.261, 8.677, 6.063], [0.765, 8.012, 6.003], [6.972, 6.961, 9.998], [1.303, 0.606, 6.492], [10.314, 9.224, 5.392], [9.046, 10.485, 11.63], [5.412, 8.695, 6.286], [7.575, 3.194, 5.533], [1.976, 6.413, 11.057], [2.929, 10.1, 11.664], [4.156, 3.416, 10.428], [6.972, 6.297, 11.472], [8.807, 1.43, 10.945], [10.169, 4.22, 9.848], [4.936, 7.294, 7.029], [6.93, 3.486, 12.465], [0.688, 3.169, 10.581], [6.409, 2.52, 7.836], [6.594, 1.3, 8.897], [6.242, 6.45, 7.476], [1.837, 2.834, 9.461], [8.523, 5.543, 8.455], [10.305, 9.521, 11.286], [10.264, 0.127, 6.276], [8.065, 1.255, 9.516], [2.437, 5.312, 10.007], [1.328, 10.114, 11.339], [6.831, 4.696, 11.375], [5.638, 6.895, 12.218], [9.132, 2.937, 5.94], [0.816, 5.0, 5.864], [6.099, 10.469, 8.086], [3.903, 9.402, 10.536], [6.217, 2.586, 6.21], [9.75, 4.507, 8.329], [0.393, 6.252, 11.435], [9.269, 3.171, 7.544], [0.504, 5.069, 7.462], [4.152, 6.164, 6.152], [0.719, 6.55, 5.299], [2.821, 6.365, 12.432], [3.755, 4.588, 6.383], [7.116, 4.013, 13.949], [2.544, 9.824, 8.457], [3.454, 4.271, 7.946], [10.163, 8.497, 12.558], [7.463, 6.754, 8.468], [5.488, 2.668, 12.498], [8.041, 2.436, 11.929], [3.888, 0.28, 6.463], [4.923, 3.544, 5.884], [3.167, 8.609, 9.322], [9.679, 10.195, 7.739], [1.033, 2.614, 19.145], [2.711, 2.466, 22.749], [10.485, 2.457, 22.943], [4.115, 7.707, 23.239], [2.743, 0.708, 24.7], [7.995, 0.709, 24.7], [10.344, 4.311, 19.518], [3.755, 9.845, 18.95], [10.479, 5.954, 22.948], [7.989, 4.208, 24.714], [5.394, 4.566, 17.206], [6.642, 0.521, 20.664], [1.35, 4.211, 20.991], [6.316, 2.427, 19.052], [9.362, 4.204, 23.239], [2.739, 4.206, 24.709], [0.304, 0.702, 24.758], [3.422, 7.648, 21.037], [2.702, 5.951, 22.752], [3.743, 7.509, 17.143], [7.952, 5.952, 22.753], [7.753, 6.154, 20.656], [7.962, 2.468, 22.753], [10.486, 9.452, 22.94], [6.758, 7.833, 20.249], [3.442, 5.287, 18.707], [1.453, 2.456, 24.331], [7.992, 7.705, 24.704], [6.132, 10.391, 17.747], [5.55, 7.712, 24.769], [3.71, 5.606, 16.63], [10.285, 0.939, 19.335], [0.955, 6.102, 19.378], [9.064, 4.176, 21.137], [4.115, 4.208, 23.238], [6.704, 2.46, 24.336], [5.232, 9.456, 22.947], [9.132, 9.674, 19.021], [9.13, 0.804, 21.099], [0.234, 0.911, 17.231], [9.202, 7.743, 21.113], [1.345, 0.641, 20.657], [6.568, 4.489, 20.457], [0.3, 7.705, 24.763], [2.58, 8.966, 17.495], [5.555, 0.708, 24.761], [9.367, 7.703, 23.236], [5.548, 4.208, 24.767], [7.935, 9.395, 20.638], [4.121, 0.71, 23.235], [2.74, 7.705, 24.706], [6.699, 5.957, 24.339], [5.236, 2.461, 22.946], [7.697, 2.515, 20.601], [5.228, 5.96, 22.952], [2.667, 9.525, 20.644], [2.709, 9.455, 22.75], [5.055, 4.034, 19.188], [2.582, 5.815, 20.528], [9.035, 2.52, 19.166], [1.452, 9.452, 24.331], [3.816, 2.372, 19.093], [7.961, 9.455, 22.751], [2.422, 2.472, 20.613], [0.298, 4.204, 24.765], [9.372, 0.704, 23.233], [6.702, 9.457, 24.333], [3.906, 0.716, 21.116], [10.392, 6.617, 14.07], [1.448, 5.952, 24.335], [10.21, 4.3, 17.387], [5.14, 0.784, 19.37], [1.434, 8.827, 19.218], [8.872, 5.852, 19.101], [2.023, 4.45, 13.8], [1.693, 2.529, 15.156], [10.36, 5.301, 15.946], [5.585, 8.764, 14.128], [7.565, 1.99, 16.45], [3.906, 4.192, 21.027], [9.91, 8.614, 15.046], [4.435, 7.754, 13.375], [8.098, 9.765, 15.541], [10.104, 7.671, 18.582], [3.485, 1.122, 11.804], [9.344, 6.77, 16.431], [1.672, 5.572, 15.936], [1.287, 0.948, 15.785], [3.18, 9.129, 12.967], [10.126, 4.177, 14.628], [3.842, 4.219, 15.057], [6.867, 0.413, 16.183], [8.351, 6.634, 12.263], [0.485, 0.03, 14.507], [2.818, 0.106, 16.26], [5.561, 0.984, 15.124], [5.76, 3.258, 15.366], [0.784, 8.553, 16.696]]}, "structure_after_r2SCAN": {"cell_angstrom": [10.5, 10.5, 30.0], "elements": "O Si O O Si O O O O O O O Si Si O O Si Si O O Si O O O O O O Si Si O Si Si O Si Si Si O Si O O O Si Si O O O O O Si Si O O Si Si O O O O O O Si O O O O Si O O O O Si O O O O Hf O O Hf O O O O O O O Hf O O O O O O Hf O O O O Hf O O O Hf Hf O O Hf Hf O O O O O O O O Hf O Hf O Hf Hf O Hf O Hf O Hf O Hf Hf O Hf O O Hf O Hf Hf O O Hf O Hf O O Ho O W O O O Ho W O Ho O O O W O O O W O O O O Ho O", "tags": "11101010001001110000010010011111101100010101111100010010000101001011001012222211221111222121212211221211112221111112122212222121211121212221121111111111111111111111111111", "positions_angstrom": [[2.048, 7.727, 10.11], [9.895, 6.845, 12.502], [1.31, 3.57, 11.929], [10.174, 3.996, 5.231], [4.629, 2.072, 11.21], [6.128, 1.006, 5.709], [5.606, 1.328, 10.179], [4.032, 7.667, 8.333], [0.287, 7.834, 7.547], [8.171, 8.088, 7.897], [4.116, 6.74, 14.71], [9.475, 1.37, 5.623], [5.433, 10.312, 6.604], [2.988, 3.917, 9.42], [9.92, 8.743, 9.889], [10.304, 1.797, 10.664], [9.619, 8.668, 8.297], [2.504, 10.096, 6.865], [2.319, 4.42, 5.61], [2.261, 8.677, 6.063], [0.765, 8.012, 6.003], [6.964, 6.951, 9.99], [1.303, 0.606, 6.492], [10.314, 9.224, 5.392], [9.009, 10.467, 11.628], [5.412, 8.695, 6.286], [7.575, 3.194, 5.533], [1.959, 6.398, 11.04], [2.905, 10.067, 11.675], [4.128, 3.376, 10.412], [6.95, 6.248, 11.442], [8.787, 1.419, 10.958], [10.155, 4.195, 9.843], [4.936, 7.294, 7.029], [6.901, 3.467, 12.458], [0.675, 3.126, 10.542], [6.409, 2.52, 7.836], [6.594, 1.3, 8.897], [6.242, 6.45, 7.476], [1.814, 2.812, 9.41], [8.523, 5.543, 8.455], [10.278, 9.522, 11.275], [10.264, 0.127, 6.276], [8.057, 1.264, 9.524], [2.431, 5.286, 10.008], [1.306, 10.094, 11.346], [6.836, 4.646, 11.33], [5.604, 6.827, 12.165], [9.132, 2.937, 5.94], [0.816, 5.0, 5.864], [6.099, 10.469, 8.086], [3.882, 9.353, 10.556], [6.217, 2.586, 6.21], [9.75, 4.507, 8.329], [0.371, 6.224, 11.405], [9.269, 3.171, 7.544], [0.504, 5.069, 7.462], [4.152, 6.164, 6.152], [0.719, 6.55, 5.299], [2.78, 6.367, 12.43], [3.755, 4.588, 6.383], [7.016, 4.032, 13.934], [2.544, 9.824, 8.457], [3.454, 4.271, 7.946], [10.112, 8.472, 12.514], [7.463, 6.754, 8.468], [5.467, 2.639, 12.481], [8.033, 2.416, 11.963], [3.888, 0.28, 6.463], [4.923, 3.544, 5.884], [3.149, 8.595, 9.317], [9.679, 10.195, 7.739], [0.768, 2.691, 19.017], [2.413, 2.548, 22.607], [10.188, 2.539, 22.802], [3.817, 7.789, 23.097], [2.446, 0.791, 24.558], [7.697, 0.791, 24.559], [10.086, 4.397, 19.384], [3.489, 9.913, 18.81], [10.181, 6.036, 22.806], [7.691, 4.29, 24.573], [5.195, 4.577, 17.089], [6.37, 0.574, 20.541], [1.088, 4.298, 20.842], [6.052, 2.481, 18.942], [9.064, 4.286, 23.098], [2.441, 4.288, 24.568], [0.007, 0.784, 24.617], [3.157, 7.725, 20.901], [2.405, 6.034, 22.61], [3.444, 7.557, 16.991], [7.655, 6.034, 22.612], [7.495, 6.233, 20.507], [7.664, 2.55, 22.612], [10.188, 9.534, 22.798], [6.502, 7.905, 20.079], [3.218, 5.361, 18.571], [1.155, 2.539, 24.19], [7.694, 7.787, 24.563], [5.926, 10.427, 17.67], [5.253, 7.794, 24.627], [3.536, 5.642, 16.507], [10.022, 1.013, 19.195], [0.706, 6.188, 19.226], [8.792, 4.264, 20.995], [3.817, 4.29, 23.097], [6.406, 2.542, 24.194], [4.934, 9.538, 22.806], [8.884, 9.741, 18.88], [8.86, 0.884, 20.952], [-0.008, 0.997, 17.094], [8.93, 7.82, 20.969], [1.08, 0.713, 20.503], [6.31, 4.576, 20.306], [0.003, 7.787, 24.622], [2.316, 9.015, 17.377], [5.257, 0.79, 24.62], [9.069, 7.785, 23.094], [5.25, 4.29, 24.626], [7.67, 9.463, 20.486], [3.823, 0.792, 23.094], [2.442, 7.787, 24.565], [6.401, 6.039, 24.198], [4.938, 2.543, 22.804], [7.441, 2.588, 20.463], [4.931, 6.042, 22.811], [2.395, 9.597, 20.502], [2.412, 9.537, 22.609], [4.799, 4.086, 19.062], [2.326, 5.893, 20.38], [8.771, 2.596, 19.031], [1.154, 9.534, 24.19], [3.553, 2.43, 18.95], [7.664, 9.537, 22.61], [2.156, 2.546, 20.469], [-0.0, 4.286, 24.624], [9.074, 0.786, 23.092], [6.404, 9.539, 24.192], [3.634, 0.794, 20.977], [10.364, 6.623, 14.023], [1.15, 6.034, 24.194], [9.994, 4.342, 17.256], [4.875, 0.843, 19.254], [1.164, 8.884, 19.095], [8.623, 5.936, 18.954], [1.864, 4.442, 13.756], [1.486, 2.533, 14.994], [10.187, 5.333, 15.818], [5.601, 8.796, 13.961], [7.373, 2.019, 16.378], [3.636, 4.261, 20.888], [9.686, 8.627, 14.929], [4.434, 7.734, 13.308], [7.91, 9.78, 15.479], [9.846, 7.745, 18.438], [3.471, 1.085, 11.795], [9.168, 6.806, 16.29], [1.516, 5.559, 15.851], [1.038, 0.972, 15.646], [3.132, 9.097, 12.977], [9.964, 4.205, 14.499], [3.676, 4.224, 14.94], [6.681, 0.439, 16.113], [8.319, 6.594, 12.25], [0.22, 0.044, 14.382], [2.568, 0.134, 16.119], [5.369, 1.011, 15.057], [5.586, 3.28, 15.279], [0.515, 8.645, 16.578]]}, "notes_on_the_results": {"known_limit": "Where our DFT code holds a lanthanide's 4f shell in the core, it uses pslibrary's PAW files with an added f projector. That projector was set by agreement with VASP, so a repeat in VASP isn't wholly independent. "}, "run_times": ["melt and quench of 2 cells with the learned potential PET-MAD, 64 runs (170 atoms): 2,266 to 6,085 s each on 4 vCPUs (AMD EPYC, Intel Xeon).", "r²SCAN relaxation in our DFT code, 127 runs (170 atoms): 151 to 2,371 s each on 16 vCPUs (AMD EPYC, Intel Xeon).", "HSE06 single point in our DFT code, 4 runs (170 atoms): 523 to 592 s each on 16 vCPUs (AMD EPYC)."]}